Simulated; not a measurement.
{"formula": "Sr4NiZn3", "space_group": "Pmm2", "property": "Bader charges", "method": {"name": "r²SCAN, with Bader's analysis of the density", "program": "our DFT code", "known_error": "In our tests on over 100 crystals, our DFT code's and VASP's mean charges of an element differed by 0.01 e in the median, and by about 0.3 e at most, in perchlorates, where our DFT code's match a calculation with all the electrons."}, "notes": ["Sites are numbered by element in the order of the structure's list, and are given only where an element's atoms differ by 0.05 e or more.", "A Bader charge is not an oxidation state: in a salt it's usually smaller, and in an alloy it also counts how the atoms share the space.", "Our own script averages the atoms' charges, and gives any maximum of the density on a bond between two like atoms of a non-metal or metalloid to those atoms.", "Electrons between the atoms, as in an electride, count as an atom's unless the density has a maximum there."], "structure": {"cell": {"a": 4.43, "b": 4.592, "c": 11.751}, "sites": [["Sr", "1a", 0, 0, 0], ["Sr", "1b", 0, 0.5, 0.4796], ["Sr", "1c", 0.5, 0, 0.7031], ["Sr", "1d", 0.5, 0.5, 0.2089], ["Ni", "1a", 0, 0, 0.3069], ["Zn", "1b", 0, 0.5, 0.7919], ["Zn", "1c", 0.5, 0, 0.3936], ["Zn", "1d", 0.5, 0.5, 0.9073]], "relaxed_in": "r²SCAN", "starting_structure": "a calculated one from the Alexandria database"}, "values": {"mean_charges_e": {"Sr": 1.21, "Ni": -1.38, "Zn": -1.15}, "charges_of_unlike_sites_e": {"Zn1": -1.21, "Zn2": -1.03, "Zn3": -1.22}, "mean_basin_volumes_Å3": {"Sr": 24.5, "Ni": 33.9, "Zn": 35.8}}, "ground_state": {"method": "r²SCAN", "program": "our DFT code", "energy_above_hull_meV_per_atom": 32, "magnetic_order": "none"}, "run_times": {"this_property": ["Our DFT code, r²SCAN single point with Bader charges (8 atoms, 384 k-points): 60 s on 4 vCPUs (AMD EPYC)."]}}